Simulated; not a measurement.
{"formula": "Rb3WH7", "space_group": "Fmm2", "property": "refractive index and optical absorption", "method": {"name": "r²SCAN by independent particles, moved to HSE06's gap, without excitons, local fields, phonons or spin–orbit coupling", "program": "dft", "known_error": "We have no test on magnets, and in our tests on 54 other crystals with direct gaps over 1.2 eV, it missed the refractive index measured below the gap by 3% on average."}, "notes": ["In a magnet one shift for all transitions is crude, and those within an ion's own shell, which colour many such crystals, are missing. If p, d or f levels of W form a band edge, spin–orbit coupling mixes them, which can brighten a weak or forbidden transition, though not one that parity forbids.", "Spin–orbit coupling, which is left out, may change the gap and this spectrum.", "The onsets share the error of HSE06's gap. In our one test on a magnet of a 4d or 5d metal HSE06's gap was about 2 eV wider than the measured one, and in 44 magnetic insulators of 3d metals it missed by 0.7 eV on average.", "The remaining notes are on the crystal's structure and ground state.", "The magnetic orders were compared without spin–orbit coupling, which is strong on W, and can change which is lowest.", "r²SCAN can choose the wrong magnetic order, or give one to a crystal that really has none."], "caution": "The crystal's structure or ground state is in some doubt; see the notes after the results.", "values": {"refractive_index_at_long_wavelengths": 1.76, "electronic_permittivity": 3.09, "refractive_index_at_589_nm": 1.81, "refractive_index_at_589_nm_by_polarisation": {"along a": 1.8, "along b": 1.81, "along c": 1.81}, "birefringence_at_long_wavelengths": 0.01, "birefringence_at_589_nm": 0.017, "abbe_number": null, "onset_of_direct_absorption_at_1_per_μm_eV": 2.91, "onset_above_band_gap_eV": 0.18, "onset_of_direct_absorption_at_10_per_μm_eV": 4.9, "direct_absorption_at_589_nm_per_μm": 0, "efficiency_of_an_ideal_solar_cell_0.5_μm_thick_by_direct_absorption_percent": 3.4}, "structure": {"cell": {"a": 8.974, "b": 9.329, "c": 8.738}, "sites": [["Rb", "4a", 0, 0, 0], ["Rb", "8b", 0.25, 0.25, 0.2327], ["W", "4a", 0, 0, 0.4771], ["H", "4a", 0, 0, 0.6846], ["H", "8c", 0, 0.1991, 0.4762], ["H", "8d", 0.1131, 0, 0.3107], ["H", "8d", 0.1923, 0, 0.5354]], "relaxed_in": "r²SCAN", "starting_structure": "a calculated one from the Alexandria database"}, "ground_state": {"method": "r²SCAN", "program": "dft", "energy_above_hull_meV_per_atom": 59, "magnetic_order": "antiferromagnetic"}, "notes_on_the_results": {"notes": ["Every transition is moved up by 0.82 eV, which makes the least direct gap 2.73 eV, as in HSE06. That is also its band gap.", "The transition across r²SCAN's least direct gap is forbidden or nearly so: its Kane energy 2|p|²/m is under 0.01 eV. No transition at that point up to 3.0 eV higher has a mean Kane energy of 1 eV.", "The polarisations' onsets lie close together: their spread, from where one reaches 1 per μm to where all do, is 0.04 eV.", "Up to 10 eV, the mean ε₂, smoothed by 0.1 eV, has peaks of 0.53 at 3.0 eV, 2.1 at 5.1 eV, 4.8 at 7.4 eV and 5.2 at 8.1 eV.", "The mean index rises by 0.0457 from 656 to 486 nm, for an Abbe number of 17.6, which doesn't count, since the crystal absorbs at or near those wavelengths.", "Sunlight (AM1.5G) offers 3.7 mA/cm² above the band gap of 2.73 eV, of which a film 500 nm thick on a mirror, with no reflection at its front, absorbs 1.6. With only the radiative loss of a perfect absorber with that gap, a film's efficiency would be 3.4%.", "The remaining notes are on the crystal's structure and ground state.", "Without a U, the gap in r²SCAN of a compound with moments on an open d shell can be several times too narrow."]}, "run_times": {"this_property": ["HSE06 single point with band energies (22 atoms, 32 k-points, bands at 1 k-point, spin-polarised): 94 s on 16 vCPUs (Intel Xeon).", "r²SCAN single point with independent-particle optics (22 atoms, 108 k-points, 133 bands, k·p interpolation between the k-points, spin-polarised): 1.8 min on 16 vCPUs (Intel Xeon).", "r²SCAN single point with independent-particle optics (22 atoms, 108 k-points, 1 k-point for the optics, 44 empty bands, spin-polarised): 45 s on 16 vCPUs (Intel Xeon).", "Together these used 66 vCPU-minutes."]}}